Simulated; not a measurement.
{"title": "On bare rutile TiO₂(110), ZrCl₄ converts the oxide: one Ti atom leaves with Cl ligands, and the rest of the reagent stays", "sort": "conversion", "process": "A model of a step in thermal atomic layer etching. Materials and reagents are varied systematically, so this pair needn't be a known or workable etch.", "surface": "bare rutile TiO₂(110). The reacting atom is one of the top Ti atoms, chosen for its low coordination. It starts with 5 O as neighbours.", "notation": "Each energy is that of its equation's right side less the left, so it's negative where energy is released. What isn't in square brackets is a gas.", "series": [{"series": "On oxides, ZrCl₄ converts the oxide: a metal atom leaves with Cl ligands, and the rest of the reagent stays", "what_changes": "the surface", "here": "bare rutile TiO₂(110)"}, {"series": "On the (110) face of a rutile dioxide, ZrCl₄ converts the oxide: a metal atom leaves with Cl ligands, and the rest of the reagent stays", "what_changes": "the compound", "here": "TiO₂"}, {"series": "On bare rutile TiO₂(110), a reagent converts the oxide: one Ti atom leaves with Cl ligands, and the rest of the reagent stays", "what_changes": "the reagent", "here": "ZrCl₄"}, {"series": "On bare rutile TiO₂(110), MCl₄ converts the oxide: one Ti atom leaves with Cl ligands, and the rest of the reagent stays", "what_changes": "the central atom M", "here": "Zr"}], "method": {"slab": "The slab was cut from the bulk crystal, with 3 trilayers, of which the lowest is held. Its back has split water, which stands in for the crystal below. For this record DFT relaxed all but the 54 held atoms of the slab's 126 (Ti₃₆H₁₂O₇₈), in a periodic cell of 10.97 by 10.97 Å at 72° (1.15 nm²) that is 30 Å high.", "dft": "Plane-wave PAW DFT in our DFT code, with a cutoff of 570 eV (around which the plane waves fade out), the Γ point alone, Gaussian smearing of 0.02 eV and a dipole correction. Each gas is one molecule in a box, at the same cutoff. Structures were converged on r²SCAN+rVV10's own forces, to 0.03 eV/Å unless a doubt says otherwise, by our optimiser, in which a learned potential only chooses the next point. Each energy is then a single point with a search for lower electronic states, magnetic ones included. The values in HSE06-D3(BJ), rev-vdW-DF2, RPBE and ωB97M-V are such single points on r²SCAN+rVV10's structures, and not those methods' own minima or saddles. RPBE has no dispersion term, so can put a state that dispersion binds, as it does a large adsorbed molecule, far too high.", "search": "Each changed surface was searched with the potential PET-MAD-S 1.6, learned from r²SCAN without spin, with D3(BJ) added, in 432 relaxations from random starts, short hot dynamics, ligands placed anew and hops of anions. Only forms in which every ligand is whole and bonded to some metal atom or the new centre, and no other metal atom has moved by over 1.6 Å, were counted. Those counts include a deeper search, from new starts and with more moves of anions, for the surface with 1 Zr in place of its Ti atom. Molecules' shapes and spins were searched with the learned potential OrbMol-v2. DFT relaxed the lowest one or few of each, and its own lowest is given. A lower form may exist."}, "known_errors": ["This sort of step hasn't been checked against measurements on surfaces.", "A search with twice the effort and another seed led DFT to a form of one of the changed surfaces over 0.1 eV lower in 11 of 46 repeated cases (by up to 1.33 eV). Those repeats were made without any deeper search. On halides, slabs with 1.5 to 2.1 times the atoms changed 12 cases' energies by 0.076 eV on average (2.1% of their mean size), and by at most 0.22. VASP, on the same structures and where it found the same total moments, changed 26 cases' energies by 0.035 eV on average (1.3% of their mean size), and by at most 0.18. A finer k-mesh changed 24 cases' energies by 0.007 eV on average (0.2% of their mean size), and by at most 0.08.", "With two or more ligands on the atom, one search alone can miss a far lower form. ", "Molecules and crystals passed our check of the changes between like cases, against measured or tabulated enthalpies, which include the vibrations that these energies lack. r²SCAN+rVV10's mean errors, with their shares of the enthalpies' mean size, were 0.17 eV (5%) for 19 sublimations of halides, 0.10 eV (9%) for 13 gaseous dimers and adducts, 0.31 eV (33%) for 9 gas reactions that each exchange two to four F for Cl (half of it from InF₃ alone) and 0.33 eV (35%) for 4 reactions that form gaseous acetylacetonates. In the first two groups its values mostly lie above the enthalpies. On r²SCAN+rVV10's structures the four shares were 4, 8, 50 and 52% in HSE06-D3(BJ); 11, 10, 39 and 46% in rev-vdW-DF2; 43, 42, 41 and 53% in RPBE; 4, 5, 35 and 24% in ωB97M-V.", "Energies are electronic ones, extrapolated to no smearing, with no zero-point, thermal or entropy terms and no spin–orbit coupling. They hold for this slab and coverage, and the slab's size wasn't varied for this case.", "These are differences between minima. No barrier was calculated, nor any decomposition of the ligands, and each gas is the one written molecule, though some would condense or form larger ones.", "A conversion counts from the free reagent and the bare surface, so it includes the binding of all that stays. The merely adsorbed reagent may lie far lower, so a negative value doesn't show that the oxide is etched."], "doubts": ["Some of these results are doubtful; see the notes after them."], "values": [{"quantity": "energy of the conversion", "definition": "[the starting surface] + ZrCl₄ → [the surface with 1 Zr in place of its Ti atom] + TiCl₄", "eV": {"r²SCAN+rVV10": 0.1, "HSE06-D3(BJ)": 0.04, "rev-vdW-DF2": 0.1, "RPBE": 0.37, "ωB97M-V": 0.08}, "agreement": "The 4 methods with dispersion agree on the sign, and span 0.06 eV. RPBE, without dispersion, has the same sign as r²SCAN+rVV10."}], "states": {"about": "All of these are r²SCAN+rVV10's, unless a key names another method. An atom's number is its place in the cell, and a bonded neighbour is any atom within about 1.3 times the sum of the covalent radii. A slab's gap and edges are those of the whole thin slab at its k-points, surface states and underside included, so they aren't the material's own. Where a molecule has no bound empty level, its LUMO is a state of its box. The dipole is the whole cell's, and is positive where its positive end is on top. Numbers differ from state to state. Positions are those of the reacting atom, its ligands and their bonded neighbours, or of the atoms around a vacancy, with the vacuum along +z.", "each": [{"state": "the starting surface", "formula": "Ti₃₆H₁₂O₇₈", "bonded_neighbours_Å": {"Ti98": "O86 1.79, O110 1.94, O109 1.94, O119 1.94, O118 1.94"}, "bonds_that_tie_it_to_the_surface_Å": {"Ti98": [1.79, 1.94, 1.94, 1.94, 1.94]}, "bader_charges_e": {"Ti98": 2.33}, "gap_eV": {"r²SCAN+rVV10": 2.27, "HSE06-D3(BJ)": 3.43}, "band_edges_from_the_vacuum_eV": {"r²SCAN+rVV10": {"highest_filled": -7.53, "lowest_empty": -5.26}, "HSE06-D3(BJ)": {"highest_filled": -8.27, "lowest_empty": -4.84}}, "dipole_e_Å": -0.52, "positions_Å": "O86 2.40 1.74 12.84; Ti98 2.40 1.73 14.64; O109 0.49 1.84 14.97; O110 2.87 3.58 14.97; O118 1.93 -0.13 14.95; O119 4.31 1.62 14.95"}, {"state": "ZrCl₄", "formula": "ZrCl₄", "bonded_neighbours_Å": {"Zr1": "Cl5 2.32, Cl2 2.32, Cl4 2.32, Cl3 2.32"}, "bader_charges_e": {"Zr1": 2.35, "Cl5": -0.59}}, {"state": "the surface with 1 Zr in place of its Ti atom", "formula": "Ti₃₅ZrH₁₂O₇₈", "other_starts_relaxed_by_dft_lie_higher_by_eV": [0.05], "bonded_neighbours_Å": {"Zr126": "O86 1.95, O118 2.06, O117 2.06, O108 2.06, O109 2.06"}, "bonds_that_tie_it_to_the_surface_Å": {"Zr126": [1.95, 2.06, 2.06, 2.06, 2.06]}, "bader_charges_e": {"Zr126": 2.66}, "gap_eV": {"r²SCAN+rVV10": 2.27, "HSE06-D3(BJ)": 3.42}, "band_edges_from_the_vacuum_eV": {"r²SCAN+rVV10": {"highest_filled": -7.41, "lowest_empty": -5.14}, "HSE06-D3(BJ)": {"highest_filled": -8.15, "lowest_empty": -4.73}}, "dipole_e_Å": -0.43, "positions_Å": "O86 2.39 1.74 12.82; O108 0.36 1.79 15.02; O109 2.96 3.70 15.02; O117 1.82 -0.23 15.02; O118 4.44 1.69 15.02; Zr126 2.40 1.73 14.76"}, {"state": "TiCl₄", "formula": "TiCl₄", "bonded_neighbours_Å": {"Ti1": "Cl3 2.17, Cl4 2.17, Cl5 2.17, Cl2 2.17"}, "bader_charges_e": {"Ti1": 2.03, "Cl2": -0.51, "Cl3": -0.51, "Cl4": -0.51, "Cl5": -0.51}, "homo_lumo_gap_eV": {"r²SCAN+rVV10": 4.08, "HSE06-D3(BJ)": 5.12}, "positions_Å": "Ti1 8.07 8.01 7.99; Cl2 9.58 6.68 7.18; Cl3 6.42 6.84 8.79; Cl4 8.94 9.21 9.58; Cl5 7.33 9.32 6.42"}]}, "notes_on_the_results": {"doubts": ["Binding on this face swings with the number of layers. On the bare slab, split water is bound about 0.1 eV (8%) more strongly than the mean for six and seven layers, and NH₃ within 2% of it. The slab's highest filled level lies in its lower half, about 0.3 eV inside the upper half's gap."]}, "run_times": ["r²SCAN+rVV10 relaxation in our DFT code, with the learned potential PET-MAD choosing the steps, 3 runs (126 atoms): 57 to 123 s each on 16 vCPUs (AMD EPYC, Intel Xeon).", "r²SCAN+rVV10 single point in our DFT code, with a search for lower electronic states, 3 runs (126 atoms): 87 to 210 s each on 16 vCPUs (AMD EPYC, Intel Xeon).", "search for low forms with the learned potential PET-MAD and D3(BJ), 4 runs (126 to 129 atoms): 3,614 to 6,318 s each on 16 vCPUs (AMD EPYC).", "search for low forms with the learned potential PET-MAD and D3(BJ) (126 atoms): 2,694 s on 32 vCPUs (AMD EPYC).", "rev-vdW-DF2 single point in our DFT code, with a search for lower electronic states, 2 runs (126 atoms): 41 to 60 s each on 16 vCPUs (AMD EPYC).", "RPBE single point in our DFT code, with a search for lower electronic states, 2 runs (126 atoms): 26 to 156 s each on 16 vCPUs (AMD EPYC, Intel Xeon).", "HSE06-D3(BJ) single point in our DFT code, with a search for lower electronic states (126 atoms): 19 s on one H200.", "ωB97M-V single point in our DFT code, with a search for lower electronic states (126 atoms): 35 s on one H100.", "search for a molecule's low forms with the learned potential OrbMol-v2, 2 runs (5 atoms): 11 to 16 s each on 8 vCPUs (AMD EPYC, Intel Xeon).", "r²SCAN+rVV10 relaxation of a molecule in our DFT code, with the learned potential OrbMol-v2 choosing the steps, 2 runs (5 atoms): 15 to 17 s each on 16 vCPUs (AMD EPYC).", "r²SCAN+rVV10 single point of a molecule in our DFT code, with a search for lower electronic states, 2 runs (5 atoms): 36 to 44 s each on 8 vCPUs (AMD EPYC).", "rev-vdW-DF2 single point of a molecule in our DFT code, with a search for lower electronic states, 2 runs (5 atoms): 20 to 27 s each on 8 vCPUs (AMD EPYC).", "RPBE single point of a molecule in our DFT code, with a search for lower electronic states, 2 runs (5 atoms): 10 to 11 s each on 8 vCPUs (AMD EPYC).", "HSE06-D3(BJ) single point of a molecule in our DFT code, with a search for lower electronic states (5 atoms): 12 s on one H200.", "ωB97M-V single point of a molecule in our DFT code, with a search for lower electronic states (5 atoms): 21 s on one H100.", "HSE06-D3(BJ) single point in our DFT code, with a search for lower electronic states (126 atoms): 472 s on 16 vCPUs (Intel Xeon).", "ωB97M-V single point in our DFT code, with a search for lower electronic states (126 atoms): 1,350 s on 16 vCPUs (AMD EPYC).", "HSE06-D3(BJ) single point of a molecule in our DFT code, with a search for lower electronic states (5 atoms): 10 s on one H100.", "ωB97M-V single point of a molecule in our DFT code, with a search for lower electronic states (5 atoms): 16 s on one H200."]}